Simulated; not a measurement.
{"formula": "Sr4SbAsO", "space_group": "I4mm", "property": "Raman spectrum", "method": {"name": "harmonic modes at Γ, from force constants by displacements in r²SCAN+rVV10, and Born charges and Raman tensors by perturbation theory in r²SCAN, with Placzek's formula for a powder's areas at 532 nm and 300 K, off resonance", "program": "The DFT code, with our own scripts for the modes, their symmetries and their areas", "known_error": "In our tests on 40 insulators, half of 110 measured Raman lines were met within 1.4%, and nine in ten within 7%; the line of largest area was the one that is measured strongest in 8 of 10 crystals (whose spectra we took from memory), and no efficiency was set against a measured one."}, "notes": ["Strongest means of largest area. Widths aren't calculated, and a narrow line may stand taller.", "Only a few kinds of bond are examined in naming a mode's motion, so it may also stretch others.", "Stability away from Γ wasn't calculated.", "The values leave out spin–orbit coupling.", "The remaining notes are on the crystal's structure and ground state.", "The gap in r²SCAN+rVV10 is typically 20 to 30% too narrow, by our tests.", "With spin–orbit coupling a gap in r²SCAN+rVV10 is usually too narrow, so it needn't be nearer the real one than the gap without."], "caution": "Some of these results are doubtful; see the notes after them.", "values": {"lines_allowed_by_symmetry": 12, "strongest_line_cm-1": 99, "strongest_line_percent_of_area": 53, "strongest_line_efficiency_1e-9_per_cm_per_sr": 280, "total_efficiency_1e-9_per_cm_per_sr": 540, "lines": [{"frequency_cm-1": 72, "symmetry": "E", "area_percent_of_strongest": 1, "kinetic_energy_and_motion": "Sr 80%, Sb 18%"}, {"frequency_cm-1": 76, "symmetry": "E", "area_percent_of_strongest": "<1", "kinetic_energy_and_motion": "Sr 58%, As 22%, Sb 20%"}, {"frequency_cm-1": 87, "symmetry": "B1", "area_percent_of_strongest": 2, "kinetic_energy_and_motion": "Sr 100%"}, {"frequency_cm-1": 99, "symmetry": "E", "area_percent_of_strongest": 100, "kinetic_energy_and_motion": "Sr 48%, As 27%, Sb 25%"}, {"frequency_cm-1": 100, "symmetry": "A1", "area_percent_of_strongest": 32, "kinetic_energy_and_motion": "Sr 84%"}, {"frequency_cm-1": 108, "symmetry": "E", "area_percent_of_strongest": 10, "kinetic_energy_and_motion": "Sr 49%, As 35%, Sb 16%"}, {"frequency_cm-1": 127, "symmetry": "A1", "area_percent_of_strongest": 2, "kinetic_energy_and_motion": "Sb 69%, Sr 29%"}, {"frequency_cm-1": 151, "symmetry": "A1", "area_percent_of_strongest": 12, "kinetic_energy_and_motion": "As 75%, Sr 22%"}, {"frequency_cm-1": 162, "symmetry": "E", "area_percent_of_strongest": 7, "kinetic_energy_and_motion": "Sr 93%"}, {"frequency_cm-1": 167, "symmetry": "A1", "area_percent_of_strongest": 7, "kinetic_energy_and_motion": "Sr 89%"}, {"frequency_cm-1": 274, "symmetry": "A1", "area_percent_of_strongest": 9, "kinetic_energy_and_motion": "O 86%; stretches Sr–O"}, {"frequency_cm-1": 331, "symmetry": "E", "area_percent_of_strongest": 5, "kinetic_energy_and_motion": "O 90%; stretches Sr–O"}], "optical_modes_by_where_symmetry_allows_them": {"Raman": "B1", "Raman and infrared": "5A1 + 6E"}, "mean_electronic_permittivity": 6.89}, "structure": {"cell": {"a": 4.871, "c": 17.063}, "sites": [["Sr", "2a", 0, 0, 0], ["Sr", "2a", 0, 0, 0.3498], ["Sr", "4b", 0, 0.5, 0.1608], ["Sb", "2a", 0, 0, 0.8039], ["As", "2a", 0, 0, 0.5317], ["O", "2a", 0, 0, 0.1465]], "relaxed_in": "r²SCAN+rVV10", "starting_structure": "a calculated one, made by putting other elements into a structure from the Materials Project or the Crystallography Open Database and relaxing it with the learned potential PET-OMat"}, "ground_state": {"method": "r²SCAN+rVV10", "program": "dft", "energy_above_hull_meV_per_atom": 0, "magnetic_order": "none"}, "notes_on_the_results": {"notes": ["A spectrum might not resolve the strongest and the line at 100.1 cm⁻¹. As one line, they would have an efficiency of 377 × 10⁻⁹ per cm and steradian, but only vibrations that symmetry makes equal count as one line here.", "For the three strongest lines, the sites with at least 15% of the kinetic energy are: Sr2 (38%), As (27%) and Sb (25%) in the E line at 99 cm⁻¹; Sr2 (72%) in the A1 line at 100 cm⁻¹; As (75%) in the A1 line at 151 cm⁻¹. An element's sites are numbered in the structure's order.", "With a least direct gap of only 1.51 eV in r²SCAN+rVV10, the Raman strengths are rough, and in our test a gap of 1.2 eV gave ZnO the wrong strongest line. They grow fast as a gap narrows, so any error in the gap shows in them, and a laser of 2.33 eV that is near the real gap, or above it, gives other strengths, by resonance.", "Polar modes are given at their transverse frequencies, with only the Raman area that is scattered within about 15 cm⁻¹ of those. Their longitudinal and oblique waves scatter at other frequencies, up to 369 cm⁻¹, and are left out of the lines, the total and the shares."]}, "run_times": {"this_property": ["r²SCAN+rVV10 finite-difference Γ-point phonons with their ground state (7 atoms, 72 k-points): 43 s on 16 vCPUs (AMD EPYC).", "r²SCAN DFPT permittivity and Born charges with their ground state (7 atoms, 72 k-points, 486-point k-mesh for the density and further k-points of its own for the field's response): 2.5 min on 4 vCPUs (AMD EPYC).", "r²SCAN DFPT Raman tensors and χ⁽²⁾ with their ground state (7 atoms, 5×5×5 k-mesh, 13×13×13 k-mesh for the density and further k-points of its own for the field's response): 3.7 min on 16 vCPUs (AMD EPYC).", "Together these used 81 vCPU-minutes."]}}